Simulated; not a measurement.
{"formula": "LaPd2BiSb", "space_group": "P4/nmm", "property": "plasma frequency and Fermi velocity", "method": {"name": "r²SCAN", "program": "The DFT code and BoltzTraP2 26.3.1", "known_error": "In our tests on 28 metals, its plasma frequencies missed the measured ones by 13% in the median and were mostly too high, most of all in the magnets Fe and FeSn, at 1.7 and 2.6 times the measured."}, "notes": ["BoltzTraP2 interpolated the bands from 3915 irreducible k-points. The sums over the Fermi surface are at 300 K, without spin–orbit coupling. The plasma frequency is Drude's, unscreened. All electrons are taken to have one mean free path λ, which isn't calculated. Correlations that make electrons heavier are left out."], "values": {"plasma_frequency_eV": 3.6, "rms_fermi_velocity_1e5_m_per_s": 4.7, "resistivity_times_mean_free_path_1e-16_ohm_m2": 20.2, "lowest_plasma_frequency_eV": 3.14, "highest_plasma_frequency_eV": 3.81, "resistivity_times_mean_free_path_along_best_axis_1e-16_ohm_m2": 17.5, "resistivity_times_mean_free_path_along_worst_axis_1e-16_ohm_m2": 28.8}, "structure": {"origin_choice": 2, "cell": {"a": 4.659, "c": 11.024}, "sites": [["La", "2c", 0.25, 0.25, 0.2248], ["Pd", "2a", 0.75, 0.25, 0], ["Pd", "2c", 0.25, 0.25, 0.6431], ["Bi", "2b", 0.75, 0.25, 0.5], ["Sb", "2c", 0.25, 0.25, 0.8764]], "relaxed_in": "r²SCAN", "starting_structure": "a calculated one from the Open Quantum Materials Database"}, "ground_state": {"method": "r²SCAN", "program": "dft", "energy_above_hull_meV_per_atom": 20, "magnetic_order": "none"}, "notes_on_the_results": {"notes": ["The plasma frequency is 3.81 eV in the ab plane and 3.14 along c, with a root mean square of 3.60. On their own k-mesh, these sums have 0.54 states per eV and atom at the Fermi level.", "The resistivity times λ is 17.5 × 10⁻¹⁶ Ω m² in the ab plane and 28.8 along c, with a harmonic mean of 20.2."]}, "run_times": {"this_property": ["r²SCAN single point with band energies (10 atoms, 196 k-points, bands at 40 k-points): 21 s on 4 vCPUs (AMD EPYC).", "r²SCAN single point with band energies, 14 runs (10 atoms, 196 k-points): from 12 s (bands at 93 k-points) to 59 s (bands at 979 k-points) on 16 vCPUs (AMD EPYC), summing to 6.3 min.", "BoltzTraP2, band interpolation and Boltzmann transport, 5 runs (10 atoms): from 2 s (5 bands, 40 irreducible k-points) to 16 s (6 bands, 1,440 irreducible k-points) on 4 vCPUs (AMD EPYC), summing to 31 s.", "BoltzTraP2, band interpolation and Boltzmann transport (10 atoms, 6 bands, 3,915 irreducible k-points): 57 s on 32 vCPUs (AMD EPYC).", "Together these used 2.2 vCPU-hours."]}}